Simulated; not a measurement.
{"formula": "Sr2Cu2S3", "space_group": "C2/m", "property": "orbital make-up of the electronic states", "method": {"name": "r²SCAN, with Löwdin's projections of the states", "program": "our DFT code", "known_error": "In our tests on 61 crystals, our DFT code and VASP agreed within 0.05 eV on a centre and 1 point on a share nine times in ten, but another choice of orbitals often changes a share by 10 to 60% of itself, and typically moves a centre by 0.1 eV, or by 0.3 for an early metal's d and 0.7 for a metal's p."}, "notes": ["Our DFT code projects the states on free atoms' orbitals, made orthogonal by Löwdin's method, and our own script averages over energy, so counts and shares are approximate.", "A shell's centre is the mean energy of the middle 80% of its filled states, over all its element's atoms, and its marks are the means around their 10% and 90% points. Its count includes its share of the bonds, so a formally empty shell has one too.", "Energies are from the valence-band top, and states are counted down to −12 eV, or −17 for S 3p. A shell may have gaps between its marks, so its centre is a mean and needn't be a level. Weight in a distant band can pull a mark far out, and the centre too.", "The shares of the highest filled and the lowest empty state are means over any states that are degenerate with them. Those within 0.3 eV can differ, since a flatter band nearby can outweigh that state.", "The rest of the states lies in shells that aren't named, such as most elements' outer s, or in no orbital, as between the atoms. Most metals' empty p shells aren't projected on, so their neighbours' counts and shares take in part of that weight.", "The empty d shell of Sr is projected on for the shares, and not for the counts.", "The d shell of Sr is wide enough to take in part of the neighbours' states, so its weight in the filled states can be too high.", "The remaining notes are on the crystal's structure and ground state.", "r²SCAN puts Cu's and Ag's filled d levels too high, so such a compound's gap is typically 0.6 to 1.1 eV too narrow, and can close."], "structure": {"cell": {"a": 13.394, "b": 4.05, "c": 6.019, "beta": 105.86}, "sites": [["Sr", "4i", 0.3439, 0, 0.7997], ["Cu", "4i", 0.0948, 0, 0.7292], ["S", "2a", 0, 0, 0], ["S", "4i", 0.3328, 0, 0.3038]], "relaxed_in": "r²SCAN", "starting_structure": "a calculated one from the Alexandria database"}, "values": {"filled_shells": {"Cu 3d": {"electrons_per_atom": 9.8, "centre_eV": -2.01, "lower_mark_eV": -3.7, "upper_mark_eV": -1.0}, "S 3p": {"electrons_per_atom": 5.3, "centre_eV": -3.27, "lower_mark_eV": -4.9, "upper_mark_eV": -1.0}}, "shares_within_0.3_eV_of_the_valence_band_top_percent": {"Cu 3d": 49, "S 3p": 42, "Sr 4d": 5, "the rest": 3}, "shares_within_0.3_eV_of_the_conduction_band_bottom_percent": {"Sr 4d": 60, "S 3p": 6, "Cu 3d": 2, "the rest": 33}, "shares_of_the_highest_filled_state_percent": {"S 3p": 52, "Cu 3d": 42, "Sr 4d": 4, "the rest": 3}, "shares_of_the_lowest_empty_state_percent": {"Sr 4d": 66, "S 3p": 3, "Cu 3d": 1, "the rest": 30}}, "ground_state": {"method": "r²SCAN", "program": "our DFT code", "energy_above_hull_meV_per_atom": 64, "magnetic_order": "none"}, "run_times": {"this_property": ["Our DFT code, r²SCAN single point with density of states, 2 runs (7 atoms, 245 k-points, 1,960-point k-mesh for the density of states): 21 to 26 s each on 16 vCPUs (AMD EPYC).", "Of these, the runs added for the analysis of the shells (methods run: r²SCAN) used 5.6 vCPU-minutes.", "Of these, the runs added for the analysis of the band edges (methods run: r²SCAN) used 6.9 vCPU-minutes.", "A calculation may also rest on runs that weren't added for it."]}}